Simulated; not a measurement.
{"formula": "In2SbP", "space_group": "I-42d", "property": "spin–orbit splittings at the band edges", "method": {"name": "r²SCAN with spin–orbit coupling", "program": "dft", "known_error": "In our tests on 11 semiconductors with no atom heavier than tellurium, r²SCAN's split-off energies were typically 5% under the measured ones (in Carrier and Wei, arXiv:cond-mat/0403409), while its gaps are usually too narrow, and its spin splittings have had only one test against measurement (Sakano et al., arXiv:1205.3005)."}, "notes": ["The bands, and so the gap, were made self-consistent with spin–orbit coupling, with no atom moved.", "The remaining notes are on the crystal's structure and ground state.", "With spin–orbit coupling a gap in r²SCAN+rVV10 is usually too narrow, so it needn't be nearer the real one than the gap without."], "caution": "The crystal's structure or ground state is in some doubt; see the notes after the results.", "structure": {"cell": {"a": 6.208, "c": 12.324}, "sites": [["In", "8d", 0.2836, 0.25, 0.125], ["Sb", "4a", 0, 0, 0], ["P", "4b", 0, 0, 0.5]], "relaxed_in": "r²SCAN+rVV10", "starting_structure": "a calculated one from the Alexandria database"}, "values": {"r²SCAN_gap_without_the_coupling_eV": 0.5, "r²SCAN_gap_with_the_coupling_eV": 0.39, "valence_top_at": "Γ", "conduction_bottom_at": "Γ", "valence_split_off_energy_eV": 0.42, "valence_spin_splitting_meV": 1, "valence_spin_splitting_coefficient_α_eV_Å": 0.14, "conduction_spin_splitting_meV": 0, "conduction_spin_splitting_coefficient_α_eV_Å": "under 0.05"}, "ground_state": {"method": "r²SCAN+rVV10", "program": "dft", "energy_above_hull_meV_per_atom": 22, "magnetic_order": "none"}, "notes_on_the_results": {"notes": ["Without the coupling, the valence edge at Γ has three levels within 98 meV. With it, the second pair of levels there lies 76 meV lower than the first, and the third 468 meV lower. That fits one threefold level which the crystal field has split, with a split-off energy of 423 meV, though the levels' orbitals weren't examined.", "Without the coupling, the conduction edge isn't a threefold level that lies clear of the other bands, so it gets no split-off energy.", "Spins at the valence edge: the band's two branches lie within 1 meV of each other. Near Γ they part by 2αk, with a linear coefficient α of 0.14 eV Å across [0 0 1] and next to nothing along it. The spins turn the opposite way to k as k goes round the point, in Dresselhaus's pattern. Their component along any one axis makes up at most 50% of their squared length, with each direction of k weighted by its splitting squared.", "Spins at the conduction edge: the band's two branches lie within 1 meV of each other. Near Γ they have no splitting that is linear in k, or one with a coefficient under 0.05 eV Å.", "The remaining notes are on the crystal's structure and ground state.", "In r²SCAN+rVV10, a gap as narrow as this crystal's is often half the real one, or less."]}, "run_times": {"this_property": ["r²SCAN single point, 2 runs (8 atoms): 4 s (36 k-points) and 11 s (144 k-points) on 4 vCPUs (AMD EPYC).", "r²SCAN single point with band energies, 2 runs (8 atoms, 5×5×5 k-mesh): 7 s (bands at 3 k-points) and 23 s (bands at 61 k-points) on 4 vCPUs (AMD EPYC).", "r²SCAN+SOC single point with band energies (8 atoms, 75 k-points, with a search for the band edges): 94 s on 16 vCPUs (Intel Xeon).", "Together these used 28 vCPU-minutes."]}}